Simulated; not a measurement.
{"formula": "C8H10O3", "space_group": "P-1", "property": "band gap", "method": {"name": "HSE06, without phonons or spin–orbit coupling, but for the values that name the coupling", "program": "dft", "known_error": "In our tests on crystals of molecules or rare-gas atoms, HSE06's gap was 2 to 4.6 eV narrower than our G₀W₀'s and 3.8 narrower than one measured band gap, though 0.3 above one edge of absorption."}, "notes": ["HSE06's band edges were sought on its k-mesh, at points where the ground state's bands lie at or near their edges, and where its own levels pointed to a narrower gap. So a place that symmetry doesn't fix is usually taken from those bands, and is only rough.", "Coordinates of k are in the reciprocal axes of the conventional cell."], "structure": {"cell": {"a": 4.962, "b": 8.335, "c": 9.622, "alpha": 104.96, "beta": 101.41, "gamma": 101.69}, "sites": [["C", "2i", 0.0148, 0.2355, 0.3942], ["C", "2i", 0.1143, 0.133, 0.2687], ["C", "2i", 0.202, 0.8725, 0.5566], ["C", "2i", 0.2605, 0.7412, 0.0416], ["C", "2i", 0.3224, 0.2502, 0.2236], ["C", "2i", 0.391, 0.538, 0.8242], ["C", "2i", 0.3935, 0.6916, 0.9182], ["C", "2i", 0.425, 0.4246, 0.2671], ["H", "2i", 0.0702, 0.9402, 0.8266], ["H", "2i", 0.0806, 0.6681, 0.6395], ["H", "2i", 0.167, 0.6265, 0.0681], ["H", "2i", 0.1925, 0.3086, 0.4925], ["H", "2i", 0.2071, 0.0363, 0.303], ["H", "2i", 0.0932, 0.804, 0.0138], ["H", "2i", 0.2742, 0.4126, 0.8217], ["H", "2i", 0.3692, 0.5156, 0.3511], ["H", "2i", 0.4204, 0.8304, 0.1411], ["H", "2i", 0.4449, 0.8612, 0.424], ["O", "2i", 0.2859, 0.7837, 0.4471], ["O", "2i", 0.2962, 0.0299, 0.6138], ["O", "2i", 0.4321, 0.1771, 0.1106]], "relaxed_in": "r²SCAN+rVV10", "starting_structure": "a measured one from the Crystallography Open Database"}, "values": {"band_gap_eV": 4.41, "gap_type": "indirect", "valence_top_at": "zone-boundary point k = (0.5, 0, 0)", "conduction_bottom_at": "near k = (0.16, −0.16, 0.05)", "least_direct_gap_eV": 4.49, "least_direct_gap_at": "near k = (0.27, −0.2, 0.06)", "band_gap_with_spin_orbit_eV": 4.41}, "ground_state": {"method": "r²SCAN+rVV10", "program": "dft", "energy_above_hull_meV_per_atom": 168, "band_gap_eV": 3.51, "magnetic_order": "none"}, "notes_on_the_results": {"notes": ["Spin–orbit coupling doesn't change the gap in r²SCAN on this structure, and so is taken not to change HSE06's.", "The remaining notes are on the crystal's structure and ground state.", "Its volume ends 10% smaller than in the measured structure from which it began. The calculation leaves out thermal and zero-point expansion."]}, "run_times": {"this_property": ["HSE06 single point with band energies (42 atoms, 16 k-points, bands at 6 k-points): 33 s on 16 vCPUs (Intel Xeon).", "r²SCAN single point, 2 runs (42 atoms): 11 s (36 k-points) and 18 s (128 k-points) on 16 vCPUs (Intel Xeon).", "r²SCAN single point with band energies, 3 runs (42 atoms, 36 k-points): from 10 s (bands at 15 k-points) to 15 s (bands at 136 k-points) on 16 vCPUs (Intel Xeon), summing to 38 s.", "r²SCAN+SOC single point with band energies (42 atoms, 36 k-points, with a search for the band edges over many further k-points): 32 s on 16 vCPUs (Intel Xeon).", "Together these used 35 vCPU-minutes.", "Of these, the runs added for a study of the band edges with spin–orbit coupling (methods run: r²SCAN, r²SCAN+SOC) used 26 vCPU-minutes.", "A calculation may also rest on runs that weren't added for it."]}}